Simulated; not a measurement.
{"material": "Pd₂B on AlGaSb₂(001)", "family": "metallic compounds on III–V and II–VI semiconductors", "design": {"semiconductor": "AlGaSb2", "face": "(001)", "contact": "Pd2B"}, "name": "Pd₂B on AlGaSb₂(001)", "semiconductor": "AlGaSb2", "semiconductor_face": "(001)", "contact": "Pd2B", "contact_structure": "relaxed from COD 1511294", "contact_space_group": "Pnnm", "spin": "none, so any magnetic order is left out", "terminating_element": null, "segregated_element": null, "method": "Periodic cells of alternating semiconductor and contact, each with two interfaces and its own orientation of the contact, which takes the strain. The learned potential PET-MAD chose each cell's endings and arrangement. Our DFT code then relaxed all but the semiconductor's middle in r²SCAN (PAW, 480 eV). A barrier joins r²SCAN's Fermi level to the bulk's HSE06 band edges through the electrostatic potential in that middle, with spin–orbit coupling in the valence edge. It and the interface energy are means of the cell's two interfaces. The interface energy is against the bulk semiconductor and the strained contact, whose strain energy is the learned potential's, at the chemical potentials given, which are in the middle of any range that is left free, and against the pure element for any added atoms. That with no reservoir has each cell at the potentials that favour it least, of those that the two crystals allow with the difference between the two mixed elements held as given. A relaxation has settled once its forces are under 0.12 eV/Å and the next step promises under 0.03 eV, or once they are under 0.35 eV/Å and two steps have gained under 0.03 eV.", "check_against_measurements": {"summary": "This method failed its comparison with measurements on such contacts. Against 47 published barriers of cleanly laid contacts on III–V crystals, nearly all pure metals and two on an antimony-covered face, it was 0.30 eV off (root mean square), and 0.19 eV too low on average. The difference between two contacts on one crystal was 0.22 eV off, which is worse than the 0.17 eV of predicting none, though the difference between two semiconductors under one metal did beat that. These compounds, the ordered alloys and interface energies are unchecked. So these values are this method's, and aren't known to be a real contact's.", "properties": {}}, "notes": ["every interface is clean and at 0 K; the search lets the outer 3 to 4 Å of each crystal mix, which for a reactive metal can take up most or all of the contact, as that may be only 11 Å thick", "the search is short and can miss the lowest arrangement, and the barriers have no image lowering or band bending", "the k-mesh is shifted to leave out the zone's centre, so states at a band's very edge aren't sampled; a negative barrier means that the Fermi level lies in the band, and its size is rough", "VASP supplied the band edges' small steps from the k-mesh to the true extrema, and the spin–orbit shift", "the two mixed elements' chemical potentials differ as the energies of formation of AlSb and GaSb do, or as nearly as the contact allows", "AlGaSb₂ is an ordered crystal, which stands for the alloy with equal parts", "a parent compound's calculated gap is 0.2 to 0.4 eV too narrow, so this crystal's is probably narrower than the real alloy's"], "caution": "Some of these results are doubtful; see the notes after them.", "electron_barrier_eV": 0.45, "hole_barrier_eV": 0.39, "hse06_band_gap_eV": 0.85, "interface_energy_J_per_m2": 0.2, "interface_energy_with_no_reservoir_J_per_m2": 0.58, "values_are": "means over the cells", "cells_without_a_result": 0, "barrier_standard_error_eV": 0.08, "barrier_standard_error_is": "from the 0.14 eV by which such a contact's cells usually scatter", "chemical_potentials_against_the_elements_eV": {"Al": -0.3, "Ga": -0.23, "Sb": -0.23, "Pd": -0.21, "B": -0.43}, "cells": [{"contact_face": "(010)", "contact_strains_percent": [-1.9, -2.1], "area_angstrom2": 57.0, "formula": "Al14B16Ga13Pd42Sb24", "electron_barrier_eV": 0.41, "hole_barrier_eV": 0.44, "interface_energy_J_per_m2": 0.1, "rough_electron_barriers_at_the_semiconductors_upper_and_lower_faces_from_the_field_in_its_middle_eV": [0.33, 0.48], "depth_of_the_deepest_atom_whose_bonding_differs_from_the_bulks_angstrom": 4.5, "k_mesh": [4, 4, 1], "largest_force_eV_per_angstrom": 0.067, "relaxation_settled": true, "thickest_mixed_layer_angstrom": 2.6, "contact_atoms": 58, "contact_atoms_over_3.6_angstrom_from_the_semiconductors": 27, "structure_from_the_learned_potential": {"lattice_angstrom": [[4.358, 4.358, 0.0], [-8.716, 4.358, 0.0], [2.621, -3.32, 38.187]], "species": ["Pd", "Pd", "Pd", "Pd", "B", "B", "B", "B", "Pd", "Pd", "Pd", "Pd", "Al", "Al", "Pd", "Pd", "Al", "Pd", "Pd", "Pd", "Sb", "Sb", "Sb", "Ga", "Ga", "Ga", "Sb", "Sb", "Sb", "Al", "Al", "Al", "Sb", "Sb", "Sb", "Ga", "Ga", "Ga", "Sb", "Sb", "Sb", "Al", "Al", "Al", "Sb", "Sb", "Sb", "Ga", "Ga", "Ga", "Sb", "Sb", "Sb", "Al", "Al", "Al", "Sb", "Sb", "Sb", "Ga", "Ga", "Ga", "Sb", "Sb", "Sb", "Pd", "Ga", "Pd", "Al", "Pd", "Pd", "Pd", "Pd", "Al", "Pd", "Pd", "Pd", "B", "B", "B", "B", "Pd", "Pd", "Pd", "Pd", "Pd", "Pd", "Pd", "Pd", "B", "B", "B", "B", "Pd", "Pd", "Pd", "Pd", "Pd", "Pd", "Pd", "Pd", "B", "B", "B", "B", "Pd", "Pd", "Pd", "Pd"], "cartesian_positions_angstrom": [[-3.78, 5.838, -14.57], [-5.995, 3.596, -14.493], [-0.495, 2.571, -14.548], [1.637, 4.796, -14.5], [-0.628, 0.612, -13.918], [-4.167, 3.972, -13.668], [1.434, 2.775, -13.712], [-0.362, 4.709, -13.523], [-2.218, 4.061, -12.898], [-5.428, 7.596, -12.9], [-7.602, 5.247, -12.768], [0.015, 6.481, -12.519], [-2.864, 7.016, -12.453], [-1.805, 1.395, -12.159], [0.445, 3.572, -11.916], [-4.646, 5.046, -11.869], [-6.362, 6.567, -10.757], [-1.979, 5.665, -10.668], [-2.042, 2.906, -10.389], [3.912, 4.374, -10.419], [-4.314, 2.234, -9.36], [-4.068, 6.326, -9.288], [0.182, 2.35, -9.183], [-4.385, 4.264, -7.646], [-0.002, -0.033, -7.77], [0.009, 4.533, -7.653], [-6.537, 4.358, -6.152], [2.179, 4.358, -6.152], [-2.179, 4.358, -6.152], [-2.179, 6.537, -4.608], [-6.537, 6.537, -4.608], [-2.179, 2.179, -4.608], [-4.358, 2.179, -3.064], [-4.358, 6.537, -3.064], [0.0, 2.179, -3.064], [-4.358, 4.358, -1.532], [0.0, 0.0, -1.532], [0.0, 4.358, -1.532], [-6.537, 4.358, 0.0], [2.179, 4.358, 0.0], [-2.179, 4.358, 0.0], [-2.179, 6.537, 1.544], [-6.537, 6.537, 1.544], [-2.179, 2.179, 1.544], [-4.358, 2.179, 3.088], [-4.358, 6.537, 3.088], [0.0, 2.179, 3.088], [-4.358, 4.358, 4.62], [0.0, 0.0, 4.62], [0.0, 4.358, 4.62], [-6.537, 4.358, 6.152], [2.179, 4.358, 6.152], [-2.179, 4.358, 6.152], [-2.183, 6.527, 7.676], [-6.59, 6.546, 7.669], [-2.154, 2.18, 7.708], [-4.405, 6.439, 9.166], [-0.002, 6.504, 9.223], [0.019, 2.195, 9.338], [-4.216, 8.603, 10.671], [-4.39, 4.292, 10.834], [-0.038, 4.425, 10.898], [-2.478, 5.481, 12.445], [2.571, 4.853, 12.57], [-6.432, 5.217, 12.796], [-3.907, 7.625, 12.906], [-4.352, 3.312, 13.306], [0.014, 5.08, 13.289], [-0.965, 2.82, 13.608], [2.55, 2.998, 14.668], [0.354, 0.938, 14.783], [-2.645, 4.289, 14.856], [-5.544, 4.578, 15.411], [-0.735, 6.234, 15.492], [-2.447, 1.494, 15.514], [-3.328, 6.931, 15.592], [-0.091, 3.638, 15.785], [-5.146, 6.453, 16.412], [1.867, 3.953, 16.398], [-7.39, 4.416, 16.449], [-2.012, 3.262, 16.646], [1.627, 1.941, 17.33], [3.761, 4.131, 17.343], [-3.918, 3.052, 17.387], [-1.735, 5.182, 17.49], [1.107, 4.658, 18.251], [-6.607, 3.591, 18.293], [-1.131, 2.489, 18.39], [-4.443, 5.764, 18.298], [0.769, 2.806, 19.185], [-2.555, 6.065, 19.214], [2.957, 4.948, 19.208], [-4.73, 3.876, 19.189], [2.683, 3.034, 19.994], [-0.6, 6.301, 19.987], [0.522, 0.873, 19.976], [-2.819, 4.132, 20.02], [-0.015, 3.55, 21.024], [-3.349, 6.893, 21.016], [-2.231, 1.379, 21.003], [-5.518, 4.689, 21.018], [0.249, 5.472, 21.83], [-7.465, 4.464, 21.812], [-1.956, 3.274, 21.81], [-5.273, 6.63, 21.8], [1.607, 1.943, 22.783], [-1.699, 5.232, 22.518], [3.73, 4.143, 22.704], [-3.878, 3.031, 22.671]]}, "structure_relaxed_in_r2scan": {"lattice_angstrom": [[4.358, 4.358, 0.0], [-8.716, 4.358, 0.0], [2.598, -3.31, 38.166]], "species": ["Pd", "Pd", "Pd", "Pd", "B", "B", "B", "B", "Pd", "Pd", "Pd", "Pd", "Al", "Al", "Pd", "Pd", "Al", "Pd", "Pd", "Pd", "Sb", "Sb", "Sb", "Ga", "Ga", "Ga", "Sb", "Sb", "Sb", "Al", "Al", "Al", "Sb", "Sb", "Sb", "Ga", "Ga", "Ga", "Sb", "Sb", "Sb", "Al", "Al", "Al", "Sb", "Sb", "Sb", "Ga", "Ga", "Ga", "Sb", "Sb", "Sb", "Al", "Al", "Al", "Sb", "Sb", "Sb", "Ga", "Ga", "Ga", "Sb", "Sb", "Sb", "Pd", "Ga", "Pd", "Al", "Pd", "Pd", "Pd", "Pd", "Al", "Pd", "Pd", "Pd", "B", "B", "B", "B", "Pd", "Pd", "Pd", "Pd", "Pd", "Pd", "Pd", "Pd", "B", "B", "B", "B", "Pd", "Pd", "Pd", "Pd", "Pd", "Pd", "Pd", "Pd", "B", "B", "B", "B", "Pd", "Pd", "Pd", "Pd"], "cartesian_positions_angstrom": [[-3.747, 5.824, -14.555], [-5.949, 3.582, -14.483], [-0.467, 2.581, -14.528], [1.631, 4.79, -14.478], [-0.632, 0.642, -13.903], [-4.13, 3.967, -13.645], [1.45, 2.77, -13.666], [-0.363, 4.793, -13.487], [-2.189, 4.092, -12.876], [-5.38, 7.604, -12.887], [-7.577, 5.238, -12.733], [0.023, 6.529, -12.414], [-2.83, 7.021, -12.476], [-1.801, 1.398, -12.157], [0.47, 3.659, -11.895], [-4.636, 5.06, -11.877], [-6.383, 6.538, -10.801], [-2.01, 5.672, -10.65], [-2.043, 2.91, -10.379], [3.787, 4.374, -10.377], [-4.319, 2.214, -9.358], [-4.106, 6.323, -9.282], [0.208, 2.336, -9.175], [-4.379, 4.27, -7.649], [-0.01, -0.033, -7.78], [-0.004, 4.511, -7.661], [-6.537, 4.358, -6.152], [2.179, 4.358, -6.152], [-2.179, 4.358, -6.152], [-2.179, 6.537, -4.608], [-6.537, 6.537, -4.608], [-2.179, 2.179, -4.608], [-4.358, 2.179, -3.064], [-4.358, 6.537, -3.064], [0.0, 2.179, -3.064], [-4.358, 4.358, -1.532], [0.0, 0.0, -1.532], [0.0, 4.358, -1.532], [-6.537, 4.358, 0.0], [2.179, 4.358, 0.0], [-2.179, 4.358, 0.0], [-2.179, 6.537, 1.544], [-6.537, 6.537, 1.544], [-2.179, 2.179, 1.544], [-4.358, 2.179, 3.088], [-4.358, 6.537, 3.088], [0.0, 2.179, 3.088], [-4.358, 4.358, 4.62], [0.0, 0.0, 4.62], [0.0, 4.358, 4.62], [-6.537, 4.358, 6.152], [2.179, 4.358, 6.152], [-2.179, 4.358, 6.152], [-2.172, 6.526, 7.685], [-6.589, 6.542, 7.662], [-2.182, 2.175, 7.719], [-4.407, 6.421, 9.146], [-0.01, 6.472, 9.275], [0.014, 2.174, 9.303], [-4.261, 8.591, 10.657], [-4.338, 4.306, 10.835], [-0.066, 4.326, 10.934], [-2.484, 5.529, 12.475], [2.622, 4.933, 12.65], [-6.409, 5.244, 12.825], [-3.926, 7.661, 12.89], [-4.361, 3.338, 13.316], [0.018, 5.139, 13.256], [-0.867, 2.884, 13.602], [2.547, 3.038, 14.675], [0.355, 0.95, 14.807], [-2.631, 4.294, 14.857], [-5.55, 4.608, 15.425], [-0.751, 6.261, 15.474], [-2.454, 1.498, 15.49], [-3.333, 6.941, 15.575], [-0.083, 3.695, 15.791], [-5.161, 6.501, 16.436], [1.877, 3.96, 16.404], [-7.393, 4.412, 16.474], [-1.998, 3.273, 16.643], [1.612, 1.955, 17.336], [3.759, 4.156, 17.361], [-3.912, 3.056, 17.369], [-1.748, 5.202, 17.48], [1.102, 4.65, 18.269], [-6.588, 3.586, 18.288], [-1.154, 2.501, 18.392], [-4.452, 5.764, 18.304], [0.764, 2.778, 19.196], [-2.558, 6.068, 19.213], [2.96, 4.952, 19.22], [-4.707, 3.86, 19.188], [2.684, 3.032, 20.0], [-0.601, 6.296, 19.993], [0.528, 0.852, 19.969], [-2.824, 4.152, 20.043], [-0.016, 3.558, 21.016], [-3.342, 6.892, 21.017], [-2.232, 1.395, 20.994], [-5.516, 4.684, 21.005], [0.25, 5.48, 21.818], [-7.466, 4.466, 21.814], [-1.95, 3.282, 21.817], [-5.26, 6.622, 21.794], [1.601, 1.959, 22.767], [-1.676, 5.22, 22.561], [3.742, 4.138, 22.722], [-3.867, 3.03, 22.699]]}}, {"contact_face": "(010)", "contact_strains_percent": [3.4, 3.2], "area_angstrom2": 95.0, "formula": "Al26B30Ga20Pd74Sb40", "electron_barrier_eV": 0.48, "hole_barrier_eV": 0.37, "interface_energy_J_per_m2": 0.14, "depth_of_the_deepest_atom_whose_bonding_differs_from_the_bulks_angstrom": 4.5, "k_mesh": [4, 4, 1], "largest_force_eV_per_angstrom": 0.047, "relaxation_settled": true, "thickest_mixed_layer_angstrom": 2.5, "contact_atoms": 104, "contact_atoms_over_3.6_angstrom_from_the_semiconductors": 58, "structure_from_the_learned_potential": {"lattice_angstrom": [[4.358, 8.716, 0.0], [-8.716, 4.358, 0.0], [1.035, 1.316, 39.73]], "species": ["Pd", "Pd", "Pd", "Pd", "Pd", "Pd", "B", "B", "B", "B", "B", "B", "Pd", "Pd", "Pd", "Pd", "Pd", "Pd", "Al", "Pd", "Pd", "Pd", "Pd", "Pd", "Pd", "Al", "Al", "Al", "Al", "Pd", "Pd", "Sb", "Sb", "Sb", "Sb", "Sb", "Ga", "Ga", "Ga", "Ga", "Ga", "Sb", "Sb", "Sb", "Sb", "Sb", "Al", "Al", "Al", "Al", "Al", "Sb", "Sb", "Sb", "Sb", "Sb", "Ga", "Ga", "Ga", "Ga", "Ga", "Sb", "Sb", "Sb", "Sb", "Sb", "Al", "Al", "Al", "Al", "Al", "Sb", "Sb", "Sb", "Sb", "Sb", "Ga", "Ga", "Ga", "Ga", "Ga", "Sb", "Sb", "Sb", "Sb", "Sb", "Al", "Al", "Al", "Al", "Al", "Sb", "Sb", "Sb", "Sb", "Sb", "Ga", "Ga", "Ga", "Ga", "Ga", "Sb", "Sb", "Sb", "Sb", "Sb", "Al", "Al", "Al", "Pd", "Pd", "Al", "Pd", "Al", "Pd", "Pd", "Pd", "Pd", "Pd", "Al", "Pd", "Pd", "Pd", "Pd", "B", "B", "B", "B", "B", "B", "Pd", "Pd", "Pd", "Pd", "Pd", "Pd", "Pd", "Pd", "Pd", "Pd", "Pd", "Pd", "B", "B", "B", "B", "B", "B", "Pd", "Pd", "Pd", "Pd", "Pd", "Pd", "Pd", "Pd", "Pd", "Pd", "Pd", "Pd", "B", "B", "B", "B", "B", "B", "Pd", "Pd", "Pd", "Pd", "Pd", "Pd", "Pd", "Pd", "Pd", "Pd", "Pd", "Pd", "B", "B", "B", "B", "B", "B", "Pd", "Pd", "Pd", "Pd", "Pd", "Pd"], "cartesian_positions_angstrom": [[-4.711, 4.129, -14.348], [-7.647, 5.514, -14.305], [-1.923, 2.659, -14.277], [-2.636, 8.421, -14.269], [-5.522, 9.962, -14.209], [0.433, 6.952, -14.151], [0.073, 2.887, -13.63], [-0.633, 8.693, -13.555], [-5.674, 5.84, -13.553], [-3.487, 10.23, -13.505], [-2.802, 4.486, -13.471], [2.428, 7.508, -13.274], [-1.433, 10.605, -13.034], [1.308, 9.248, -12.897], [-0.743, 4.72, -12.886], [-4.229, 12.053, -12.789], [-3.734, 6.278, -12.793], [-6.685, 7.571, -12.726], [1.623, 5.567, -12.11], [-6.079, 4.62, -11.926], [-0.396, 1.95, -11.848], [-1.433, 7.87, -11.813], [-4.105, 9.204, -11.825], [-3.397, 3.425, -11.792], [2.391, 7.588, -10.976], [-2.15, 5.526, -10.915], [-2.442, 11.0, -10.859], [-2.498, 1.365, -10.627], [-6.857, 6.508, -10.481], [0.203, 4.418, -10.25], [-8.168, 4.302, -10.107], [0.091, 7.055, -9.741], [-4.71, 10.564, -9.376], [-4.336, 6.48, -9.362], [-0.248, 11.034, -9.27], [-0.517, 2.134, -8.914], [-4.37, 4.426, -7.674], [-4.358, 8.529, -7.658], [0.029, -0.271, -7.642], [0.015, 4.614, -7.744], [-0.006, 8.828, -7.699], [-6.537, 4.358, -6.152], [2.179, 4.358, -6.152], [2.179, 8.716, -6.152], [-2.179, 4.358, -6.152], [-2.179, 8.716, -6.152], [-2.179, 10.896, -4.608], [-6.537, 6.537, -4.608], [2.179, 6.537, -4.608], [-2.179, 2.179, -4.608], [-2.179, 6.537, -4.608], [-4.358, 2.179, -3.064], [-4.358, 6.537, -3.064], [-4.358, 10.896, -3.064], [0.0, 2.179, -3.064], [0.0, 6.537, -3.064], [-4.358, 4.358, -1.532], [-4.358, 8.716, -1.532], [0.0, 0.0, -1.532], [0.0, 4.358, -1.532], [0.0, 8.716, -1.532], [-6.537, 4.358, 0.0], [2.179, 4.358, 0.0], [2.179, 8.716, 0.0], [-2.179, 4.358, 0.0], [-2.179, 8.716, 0.0], [-2.179, 10.896, 1.544], [-6.537, 6.537, 1.544], [2.179, 6.537, 1.544], [-2.179, 2.179, 1.544], [-2.179, 6.537, 1.544], [-4.358, 2.179, 3.088], [-4.358, 6.537, 3.088], [-4.358, 10.896, 3.088], [0.0, 2.179, 3.088], [0.0, 6.537, 3.088], [-4.358, 4.358, 4.62], [-4.358, 8.716, 4.62], [0.0, 0.0, 4.62], [0.0, 4.358, 4.62], [0.0, 8.716, 4.62], [-6.537, 4.358, 6.152], [2.179, 4.358, 6.152], [2.179, 8.716, 6.152], [-2.179, 4.358, 6.152], [-2.179, 8.716, 6.152], [-2.187, 10.892, 7.684], [-6.522, 6.546, 7.685], [2.173, 6.535, 7.708], [-2.19, 2.177, 7.678], [-2.21, 6.536, 7.687], [-0.0, 2.277, 9.19], [-4.343, 10.892, 9.241], [-4.365, 6.47, 9.268], [-0.044, 6.551, 9.24], [-0.004, 10.838, 9.233], [-8.658, 4.452, 10.654], [-4.226, 8.679, 10.767], [-0.095, 4.405, 10.818], [-4.324, 4.256, 10.803], [-0.047, 8.693, 10.814], [-6.534, 8.711, 12.244], [2.244, 8.714, 12.217], [-6.546, 4.291, 12.336], [-2.239, 4.381, 12.543], [-2.158, 8.692, 12.51], [-5.41, 11.038, 13.596], [0.856, 2.834, 14.059], [-5.082, 6.206, 13.826], [-2.874, 10.887, 13.855], [-2.459, 6.556, 14.049], [-1.664, 1.962, 14.014], [0.258, 0.382, 14.56], [-0.162, 6.888, 14.832], [1.657, 5.196, 14.786], [-3.761, 2.898, 14.768], [-4.254, 8.508, 14.923], [1.722, 8.545, 15.223], [-1.022, 4.213, 15.24], [-6.156, 3.94, 15.389], [-1.064, 9.282, 15.263], [-6.516, 6.561, 15.955], [-3.961, 5.373, 16.024], [-4.754, 11.08, 15.951], [-2.969, 9.961, 15.853], [-1.875, 5.804, 16.323], [0.572, 10.127, 16.251], [-4.648, 7.296, 16.652], [0.89, 3.971, 16.361], [3.5, 8.755, 16.424], [-1.857, 1.796, 17.025], [0.15, 5.896, 17.168], [-2.585, 7.618, 17.042], [-5.815, 8.891, 17.298], [-7.737, 4.467, 17.341], [-4.886, 2.937, 17.28], [-5.185, 6.144, 18.409], [-2.927, 10.333, 17.933], [0.572, 3.118, 18.208], [2.69, 7.638, 18.16], [-2.262, 4.578, 18.111], [-0.071, 8.882, 17.968], [-7.196, 5.689, 18.962], [-4.971, 10.225, 18.702], [-1.404, 2.797, 18.893], [0.759, 7.131, 18.854], [-4.246, 4.263, 18.812], [-2.036, 8.649, 18.844], [-4.04, 8.426, 19.593], [-6.22, 3.893, 19.627], [1.756, 5.456, 19.653], [-0.491, 1.032, 19.627], [-1.204, 6.849, 19.57], [-3.345, 2.467, 19.617], [-6.691, 6.841, 20.677], [-4.424, 11.189, 20.518], [-0.811, 3.953, 20.605], [1.314, 8.294, 20.585], [-3.688, 5.333, 20.619], [-1.518, 9.738, 20.564], [-4.653, 7.156, 21.216], [-2.474, 11.503, 21.313], [1.172, 4.32, 21.357], [3.305, 8.566, 21.282], [-1.731, 5.735, 21.332], [0.456, 10.083, 21.354], [-5.539, 8.961, 22.035], [-7.782, 4.565, 22.023], [0.236, 6.089, 22.056], [-1.907, 1.67, 22.036], [-2.678, 7.513, 22.015], [-4.856, 3.123, 22.053], [-5.192, 6.049, 22.998], [-3.04, 10.403, 23.029], [0.579, 3.157, 23.052], [2.779, 7.518, 23.036], [-2.298, 4.575, 23.024], [-0.132, 8.926, 23.045], [-7.188, 5.725, 23.701], [-5.002, 10.116, 23.772], [-1.386, 2.77, 23.781], [0.808, 7.188, 23.827], [-4.293, 4.238, 23.765], [-2.128, 8.609, 23.748], [-4.116, 8.32, 24.488], [-6.304, 3.93, 24.425], [1.739, 5.376, 24.447], [-0.428, 1.01, 24.528], [-1.182, 6.842, 24.487], [-3.368, 2.399, 24.395]]}, "structure_relaxed_in_r2scan": {"lattice_angstrom": [[4.358, 8.716, 0.0], [-8.716, 4.358, 0.0], [1.023, 1.207, 39.759]], "species": ["Pd", "Pd", "Pd", "Pd", "Pd", "Pd", "B", "B", "B", "B", "B", "B", "Pd", "Pd", "Pd", "Pd", "Pd", "Pd", "Al", "Pd", "Pd", "Pd", "Pd", "Pd", "Pd", "Al", "Al", "Al", "Al", "Pd", "Pd", "Sb", "Sb", "Sb", "Sb", "Sb", "Ga", "Ga", "Ga", "Ga", "Ga", "Sb", "Sb", "Sb", "Sb", "Sb", "Al", "Al", "Al", "Al", "Al", "Sb", "Sb", "Sb", "Sb", "Sb", "Ga", "Ga", "Ga", "Ga", "Ga", "Sb", "Sb", "Sb", "Sb", "Sb", "Al", "Al", "Al", "Al", "Al", "Sb", "Sb", "Sb", "Sb", "Sb", "Ga", "Ga", "Ga", "Ga", "Ga", "Sb", "Sb", "Sb", "Sb", "Sb", "Al", "Al", "Al", "Al", "Al", "Sb", "Sb", "Sb", "Sb", "Sb", "Ga", "Ga", "Ga", "Ga", "Ga", "Sb", "Sb", "Sb", "Sb", "Sb", "Al", "Al", "Al", "Pd", "Pd", "Al", "Pd", "Al", "Pd", "Pd", "Pd", "Pd", "Pd", "Al", "Pd", "Pd", "Pd", "Pd", "B", "B", "B", "B", "B", "B", "Pd", "Pd", "Pd", "Pd", "Pd", "Pd", "Pd", "Pd", "Pd", "Pd", "Pd", "Pd", "B", "B", "B", "B", "B", "B", "Pd", "Pd", "Pd", "Pd", "Pd", "Pd", "Pd", "Pd", "Pd", "Pd", "Pd", "Pd", "B", "B", "B", "B", "B", "B", "Pd", "Pd", "Pd", "Pd", "Pd", "Pd", "Pd", "Pd", "Pd", "Pd", "Pd", "Pd", "B", "B", "B", "B", "B", "B", "Pd", "Pd", "Pd", "Pd", "Pd", "Pd"], "cartesian_positions_angstrom": [[-4.735, 4.122, -14.397], [-7.664, 5.644, -14.392], [-1.828, 2.699, -14.312], [-2.587, 8.5, -14.313], [-5.455, 9.978, -14.267], [0.401, 7.069, -14.403], [0.137, 3.016, -13.517], [-0.621, 8.772, -13.605], [-5.66, 5.855, -13.626], [-3.467, 10.29, -13.424], [-2.835, 4.398, -13.519], [2.355, 7.461, -13.422], [-1.399, 10.616, -12.962], [1.349, 9.268, -13.011], [-1.0, 4.608, -12.502], [-4.423, 12.08, -12.783], [-3.671, 6.29, -13.007], [-6.554, 7.536, -12.673], [1.305, 5.536, -12.594], [-6.33, 4.597, -12.1], [-0.309, 1.872, -11.883], [-0.954, 7.492, -11.965], [-3.647, 9.066, -11.78], [-3.546, 3.446, -11.8], [1.96, 7.389, -11.038], [-2.58, 5.842, -10.861], [-2.416, 11.138, -10.793], [-2.473, 1.358, -10.765], [-6.815, 6.329, -10.463], [0.953, 4.416, -10.31], [-8.429, 4.164, -10.097], [-0.171, 6.809, -9.47], [-4.88, 10.358, -9.722], [-4.495, 6.477, -9.109], [-0.202, 10.991, -9.267], [-0.493, 2.278, -9.066], [-4.362, 4.325, -7.627], [-4.378, 8.697, -7.664], [0.021, -0.094, -7.68], [0.042, 4.628, -7.754], [-0.003, 8.814, -7.699], [-6.537, 4.358, -6.152], [2.179, 4.358, -6.152], [2.179, 8.716, -6.152], [-2.179, 4.358, -6.152], [-2.179, 8.716, -6.152], [-2.179, 10.896, -4.608], [-6.537, 6.537, -4.608], [2.179, 6.537, -4.608], [-2.179, 2.179, -4.608], [-2.179, 6.537, -4.608], [-4.358, 2.179, -3.064], [-4.358, 6.537, -3.064], [-4.358, 10.896, -3.064], [0.0, 2.179, -3.064], [0.0, 6.537, -3.064], [-4.358, 4.358, -1.532], [-4.358, 8.716, -1.532], [0.0, 0.0, -1.532], [0.0, 4.358, -1.532], [0.0, 8.716, -1.532], [-6.537, 4.358, 0.0], [2.179, 4.358, 0.0], [2.179, 8.716, 0.0], [-2.179, 4.358, 0.0], [-2.179, 8.716, 0.0], [-2.179, 10.896, 1.544], [-6.537, 6.537, 1.544], [2.179, 6.537, 1.544], [-2.179, 2.179, 1.544], [-2.179, 6.537, 1.544], [-4.358, 2.179, 3.088], [-4.358, 6.537, 3.088], [-4.358, 10.896, 3.088], [0.0, 2.179, 3.088], [0.0, 6.537, 3.088], [-4.358, 4.358, 4.62], [-4.358, 8.716, 4.62], [0.0, 0.0, 4.62], [0.0, 4.358, 4.62], [0.0, 8.716, 4.62], [-6.537, 4.358, 6.152], [2.179, 4.358, 6.152], [2.179, 8.716, 6.152], [-2.179, 4.358, 6.152], [-2.179, 8.716, 6.152], [-2.159, 10.894, 7.699], [-6.492, 6.547, 7.697], [2.172, 6.541, 7.723], [-2.162, 2.174, 7.682], [-2.165, 6.544, 7.703], [0.025, 2.287, 9.197], [-4.335, 10.932, 9.244], [-4.32, 6.497, 9.274], [-0.016, 6.579, 9.297], [0.037, 10.828, 9.24], [-8.591, 4.475, 10.691], [-4.244, 8.722, 10.759], [-0.061, 4.404, 10.837], [-4.307, 4.251, 10.782], [-0.003, 8.732, 10.9], [-6.516, 8.731, 12.306], [2.33, 8.836, 12.298], [-6.446, 4.454, 12.324], [-2.222, 4.412, 12.547], [-2.186, 8.8, 12.497], [-5.407, 11.053, 13.565], [0.751, 2.923, 14.152], [-5.136, 6.402, 13.852], [-2.837, 11.064, 13.806], [-2.525, 6.623, 13.936], [-1.909, 2.044, 14.296], [0.114, 0.5, 14.57], [-0.315, 6.939, 15.025], [1.601, 5.337, 14.835], [-4.219, 2.988, 14.21], [-4.092, 8.676, 14.865], [1.67, 8.454, 15.211], [-1.098, 4.335, 15.131], [-6.252, 4.021, 15.415], [-1.11, 9.328, 15.2], [-6.566, 6.504, 15.97], [-3.95, 5.284, 15.898], [-4.762, 11.108, 15.924], [-2.891, 10.197, 15.873], [-1.882, 5.727, 16.465], [0.63, 10.322, 15.788], [-4.634, 7.242, 16.367], [0.949, 3.987, 16.335], [3.404, 8.712, 16.465], [-1.96, 1.758, 17.004], [0.128, 5.786, 17.25], [-2.634, 7.528, 17.034], [-5.749, 8.797, 17.249], [-7.804, 4.425, 17.344], [-4.874, 2.808, 17.108], [-5.142, 6.052, 18.309], [-2.977, 10.302, 17.956], [0.534, 3.078, 18.154], [2.677, 7.553, 18.168], [-2.333, 4.48, 18.103], [-0.131, 8.713, 17.854], [-7.165, 5.678, 18.89], [-4.994, 10.117, 18.731], [-1.437, 2.716, 18.883], [0.744, 7.089, 18.877], [-4.317, 4.131, 18.755], [-2.033, 8.594, 18.799], [-4.038, 8.332, 19.594], [-6.238, 3.848, 19.587], [1.764, 5.377, 19.637], [-0.471, 1.0, 19.624], [-1.234, 6.79, 19.581], [-3.4, 2.37, 19.568], [-6.641, 6.796, 20.598], [-4.453, 11.142, 20.506], [-0.83, 3.887, 20.551], [1.31, 8.259, 20.559], [-3.723, 5.275, 20.586], [-1.521, 9.692, 20.497], [-4.632, 7.121, 21.242], [-2.503, 11.426, 21.269], [1.158, 4.213, 21.303], [3.317, 8.548, 21.272], [-1.765, 5.648, 21.307], [0.434, 10.039, 21.329], [-5.583, 8.89, 22.067], [-7.768, 4.505, 22.016], [0.231, 5.985, 22.016], [-1.934, 1.627, 22.028], [-2.678, 7.425, 22.039], [-4.906, 3.06, 22.042], [-5.215, 5.983, 22.974], [-3.027, 10.333, 23.0], [0.573, 3.105, 23.003], [2.78, 7.422, 22.967], [-2.301, 4.52, 23.014], [-0.186, 8.87, 22.984], [-7.196, 5.674, 23.703], [-5.002, 10.051, 23.762], [-1.395, 2.72, 23.788], [0.799, 7.124, 23.688], [-4.316, 4.192, 23.708], [-2.129, 8.515, 23.786], [-4.126, 8.261, 24.464], [-6.295, 3.922, 24.52], [1.757, 5.447, 24.636], [-0.428, 0.954, 24.48], [-1.122, 6.743, 24.489], [-3.404, 2.379, 24.376]]}}, {"contact_face": "(100)", "contact_strains_percent": [0.0, -2.1], "area_angstrom2": 95.0, "formula": "Al26B36Ga20Pd86Sb40", "electron_barrier_eV": 0.48, "hole_barrier_eV": 0.37, "interface_energy_J_per_m2": 0.36, "k_mesh": [4, 2, 1], "largest_force_eV_per_angstrom": 0.083, "relaxation_settled": true, "thickest_mixed_layer_angstrom": 2.3, "contact_atoms": 122, "contact_atoms_over_3.6_angstrom_from_the_semiconductors": 82, "structure_from_the_learned_potential": {"lattice_angstrom": [[4.358, 4.358, 0.0], [-13.075, 8.716, 0.0], [-3.527, 2.198, 42.534]], "species": ["Pd", "Pd", "Pd", "Pd", "Pd", "Pd", "Pd", "Pd", "Pd", "Pd", "Pd", "Pd", "B", "B", "B", "B", "B", "B", "Pd", "Pd", "Pd", "Pd", "Pd", "Pd", "Pd", "Pd", "Pd", "Pd", "Pd", "Pd", "Al", "Al", "Al", "Al", "Al", "Al", "Sb", "Sb", "Sb", "Sb", "Sb", "Ga", "Ga", "Ga", "Ga", "Ga", "Sb", "Sb", "Sb", "Sb", "Sb", "Al", "Al", "Al", "Al", "Al", "Sb", "Sb", "Sb", "Sb", "Sb", "Ga", "Ga", "Ga", "Ga", "Ga", "Sb", "Sb", "Sb", "Sb", "Sb", "Al", "Al", "Al", "Al", "Al", "Sb", "Sb", "Sb", "Sb", "Sb", "Ga", "Ga", "Ga", "Ga", "Ga", "Sb", "Sb", "Sb", "Sb", "Sb", "Al", "Al", "Al", "Al", "Al", "Sb", "Sb", "Sb", "Sb", "Sb", "Ga", "Ga", "Ga", "Ga", "Ga", "Sb", "Sb", "Sb", "Sb", "Sb", "Pd", "Pd", "Al", "Al", "Pd", "Al", "Al", "Pd", "Pd", "Pd", "Pd", "Pd", "Pd", "Pd", "Pd", "Pd", "Pd", "Al", "Pd", "B", "B", "B", "B", "B", "B", "Pd", "Pd", "Pd", "Pd", "Pd", "Pd", "Pd", "Pd", "Pd", "Pd", "Pd", "Pd", "B", "B", "B", "B", "B", "B", "Pd", "Pd", "Pd", "Pd", "Pd", "Pd", "Pd", "Pd", "Pd", "Pd", "Pd", "Pd", "B", "B", "B", "B", "B", "B", "Pd", "Pd", "Pd", "Pd", "Pd", "Pd", "Pd", "Pd", "Pd", "Pd", "Pd", "Pd", "B", "B", "B", "B", "B", "B", "Pd", "Pd", "Pd", "Pd", "Pd", "Pd", "Pd", "Pd", "Pd", "Pd", "Pd", "Pd", "B", "B", "B", "B", "B", "B"], "cartesian_positions_angstrom": [[-2.16, 4.418, -15.234], [-1.263, 1.358, -15.266], [0.898, 3.583, -15.175], [-11.462, 9.375, -15.15], [0.149, 6.504, -15.107], [-7.859, 5.754, -14.984], [-6.339, 10.824, -15.02], [-9.18, 11.529, -15.072], [-5.64, 7.941, -14.947], [-8.562, 8.663, -14.98], [-2.796, 7.202, -14.984], [-4.984, 5.028, -14.972], [2.606, 4.143, -13.985], [0.305, 1.943, -13.975], [-1.106, 7.682, -13.796], [-9.12, 7.028, -13.723], [-6.954, 9.273, -13.709], [-3.362, 5.548, -13.719], [-1.159, 3.142, -13.03], [2.1, 2.381, -12.937], [1.292, 5.295, -12.833], [-7.367, 7.476, -12.706], [-1.541, 5.908, -12.746], [-0.169, 0.351, -12.74], [-10.444, 8.304, -12.67], [-3.854, 3.847, -12.601], [-6.773, 4.515, -12.618], [-5.268, 9.727, -12.544], [-8.176, 10.39, -12.488], [-4.414, 6.759, -12.37], [0.531, 3.541, -11.38], [-2.173, 2.238, -10.959], [-6.446, 6.109, -10.808], [-6.508, 11.195, -10.793], [-2.31, 7.251, -10.797], [-10.83, 9.934, -10.779], [-0.034, 6.614, -9.348], [-8.733, 10.807, -9.3], [-8.671, 6.508, -9.279], [-4.352, 6.557, -9.204], [-0.038, 2.126, -9.15], [-8.684, 8.668, -7.704], [-4.342, 4.338, -7.687], [-4.384, 8.746, -7.684], [-0.01, -0.145, -7.666], [-0.013, 4.426, -7.714], [-10.896, 8.716, -6.152], [-6.537, 4.358, -6.152], [-6.537, 8.716, -6.152], [2.179, 4.358, -6.152], [-2.179, 4.358, -6.152], [-6.537, 10.896, -4.608], [-2.179, 6.537, -4.608], [-6.537, 6.537, -4.608], [-10.896, 10.896, -4.608], [-2.179, 2.179, -4.608], [-8.716, 6.537, -3.064], [0.0, 6.537, -3.064], [-4.358, 6.537, -3.064], [-8.716, 10.896, -3.064], [0.0, 2.179, -3.064], [-8.716, 8.716, -1.532], [-4.358, 4.358, -1.532], [-4.358, 8.716, -1.532], [0.0, 0.0, -1.532], [0.0, 4.358, -1.532], [-10.896, 8.716, 0.0], [-6.537, 4.358, 0.0], [-6.537, 8.716, 0.0], [2.179, 4.358, 0.0], [-2.179, 4.358, 0.0], [-6.537, 10.896, 1.544], [-2.179, 6.537, 1.544], [-6.537, 6.537, 1.544], [-10.896, 10.896, 1.544], [-2.179, 2.179, 1.544], [-8.716, 6.537, 3.088], [0.0, 6.537, 3.088], [-4.358, 6.537, 3.088], [-8.716, 10.896, 3.088], [0.0, 2.179, 3.088], [-8.716, 8.716, 4.62], [-4.358, 4.358, 4.62], [-4.358, 8.716, 4.62], [0.0, 0.0, 4.62], [0.0, 4.358, 4.62], [-10.896, 8.716, 6.152], [-6.537, 4.358, 6.152], [-6.537, 8.716, 6.152], [2.179, 4.358, 6.152], [-2.179, 4.358, 6.152], [-6.547, 10.886, 7.701], [-2.18, 6.54, 7.701], [-6.509, 6.547, 7.694], [-10.889, 10.889, 7.674], [-2.213, 2.181, 7.682], [-0.012, 2.181, 9.179], [-8.693, 6.531, 9.217], [-8.741, 10.864, 9.248], [-0.011, 6.57, 9.257], [-4.347, 6.586, 9.279], [4.212, 4.376, 10.702], [0.011, 4.339, 10.721], [-8.828, 8.67, 10.784], [-4.334, 4.418, 10.808], [-4.236, 8.783, 10.824], [-6.511, 8.694, 12.253], [-2.122, 4.26, 12.31], [2.108, 4.299, 12.335], [-11.11, 8.507, 12.354], [-2.078, 8.55, 12.493], [-4.227, 9.906, 13.545], [1.726, 2.112, 13.667], [-9.151, 9.867, 13.758], [-6.213, 6.583, 13.832], [-6.892, 10.723, 13.839], [-1.202, 6.267, 13.844], [-2.322, 2.089, 13.934], [-1.75, 4.262, 15.249], [-10.949, 8.746, 15.351], [-2.433, 7.727, 15.44], [-4.452, 5.374, 15.493], [-9.082, 11.719, 15.47], [-5.225, 8.217, 15.551], [1.261, 4.025, 15.514], [-0.509, 1.626, 15.605], [0.328, 6.81, 15.645], [-7.973, 8.824, 15.631], [-9.719, 6.537, 15.806], [-7.292, 6.173, 15.919], [-10.958, 10.771, 15.885], [1.931, 5.708, 16.544], [-3.957, 7.032, 16.67], [-0.413, 3.544, 16.662], [-7.712, 10.652, 16.653], [-6.016, 4.815, 16.778], [-9.488, 10.086, 17.693], [-2.561, 5.738, 17.784], [-1.932, 2.88, 17.884], [0.969, 2.221, 17.855], [0.3, 5.079, 17.921], [-11.453, 7.861, 17.884], [3.131, 4.36, 17.878], [-6.348, 9.48, 17.924], [-3.349, 8.604, 17.994], [-4.81, 3.633, 17.997], [-5.485, 6.491, 18.018], [-8.633, 7.345, 18.069], [-3.141, 4.175, 19.11], [-6.836, 7.753, 19.068], [2.678, 2.658, 19.077], [-0.977, 6.295, 19.108], [-4.626, 9.932, 19.092], [0.454, 0.503, 18.997], [-4.413, 5.395, 20.347], [-8.118, 9.084, 20.254], [1.403, 3.919, 20.296], [-2.242, 7.543, 20.344], [-10.274, 6.846, 20.326], [-0.79, 1.761, 20.263], [-7.351, 6.121, 20.299], [-10.995, 9.745, 20.245], [-1.509, 4.672, 20.296], [-5.208, 8.318, 20.293], [-8.802, 11.962, 20.272], [-3.685, 2.5, 20.312], [-6.092, 4.868, 21.5], [-9.734, 8.509, 21.461], [-0.236, 3.378, 21.479], [-3.926, 7.065, 21.51], [-7.571, 10.697, 21.486], [1.937, 5.569, 21.478], [-4.821, 3.606, 22.695], [-8.474, 7.256, 22.676], [1.033, 2.101, 22.67], [-2.64, 5.778, 22.689], [-6.312, 9.425, 22.683], [3.199, 4.299, 22.689], [-5.579, 6.533, 22.683], [-9.173, 10.117, 22.696], [0.29, 5.029, 22.662], [-3.406, 8.721, 22.67], [-11.342, 7.945, 22.706], [-1.878, 2.852, 22.665], [-3.159, 4.123, 23.872], [-6.855, 7.798, 23.894], [2.652, 2.655, 23.888], [-0.99, 6.306, 23.864], [-4.692, 9.996, 23.868], [0.484, 0.475, 23.894], [-4.445, 5.411, 25.032], [-8.114, 9.044, 25.14], [1.391, 3.916, 25.059], [-2.294, 7.589, 25.022], [-10.291, 6.885, 25.134], [-0.762, 1.755, 25.052], [-7.409, 6.154, 25.061], [-10.983, 9.764, 25.135], [-1.494, 4.644, 25.038], [-5.213, 8.358, 25.066], [-8.803, 11.928, 25.107], [-3.654, 2.43, 24.997], [-6.1, 4.872, 26.209], [-9.742, 8.514, 26.37], [-0.232, 3.387, 26.275], [-3.936, 7.06, 26.241], [-7.556, 10.671, 26.348], [1.983, 5.532, 26.234]]}, "structure_relaxed_in_r2scan": {"lattice_angstrom": [[4.358, 4.358, 0.0], [-13.075, 8.716, 0.0], [-3.527, 2.198, 42.501]], "species": ["Pd", "Pd", "Pd", "Pd", "Pd", "Pd", "Pd", "Pd", "Pd", "Pd", "Pd", "Pd", "B", "B", "B", "B", "B", "B", "Pd", "Pd", "Pd", "Pd", "Pd", "Pd", "Pd", "Pd", "Pd", "Pd", "Pd", "Pd", "Al", "Al", "Al", "Al", "Al", "Al", "Sb", "Sb", "Sb", "Sb", "Sb", "Ga", "Ga", "Ga", "Ga", "Ga", "Sb", "Sb", "Sb", "Sb", "Sb", "Al", "Al", "Al", "Al", "Al", "Sb", "Sb", "Sb", "Sb", "Sb", "Ga", "Ga", "Ga", "Ga", "Ga", "Sb", "Sb", "Sb", "Sb", "Sb", "Al", "Al", "Al", "Al", "Al", "Sb", "Sb", "Sb", "Sb", "Sb", "Ga", "Ga", "Ga", "Ga", "Ga", "Sb", "Sb", "Sb", "Sb", "Sb", "Al", "Al", "Al", "Al", "Al", "Sb", "Sb", "Sb", "Sb", "Sb", "Ga", "Ga", "Ga", "Ga", "Ga", "Sb", "Sb", "Sb", "Sb", "Sb", "Pd", "Pd", "Al", "Al", "Pd", "Al", "Al", "Pd", "Pd", "Pd", "Pd", "Pd", "Pd", "Pd", "Pd", "Pd", "Pd", "Al", "Pd", "B", "B", "B", "B", "B", "B", "Pd", "Pd", "Pd", "Pd", "Pd", "Pd", "Pd", "Pd", "Pd", "Pd", "Pd", "Pd", "B", "B", "B", "B", "B", "B", "Pd", "Pd", "Pd", "Pd", "Pd", "Pd", "Pd", "Pd", "Pd", "Pd", "Pd", "Pd", "B", "B", "B", "B", "B", "B", "Pd", "Pd", "Pd", "Pd", "Pd", "Pd", "Pd", "Pd", "Pd", "Pd", "Pd", "Pd", "B", "B", "B", "B", "B", "B", "Pd", "Pd", "Pd", "Pd", "Pd", "Pd", "Pd", "Pd", "Pd", "Pd", "Pd", "Pd", "B", "B", "B", "B", "B", "B"], "cartesian_positions_angstrom": [[-2.153, 4.395, -15.22], [-1.269, 1.367, -15.248], [0.876, 3.613, -15.153], [-11.468, 9.408, -15.156], [0.145, 6.493, -15.104], [-7.848, 5.754, -14.995], [-6.378, 10.838, -14.984], [-9.225, 11.54, -15.08], [-5.634, 7.925, -14.938], [-8.577, 8.688, -14.963], [-2.808, 7.201, -14.958], [-4.967, 5.022, -14.978], [2.601, 4.146, -13.97], [0.306, 1.95, -13.99], [-1.094, 7.677, -13.808], [-9.106, 7.032, -13.758], [-6.95, 9.244, -13.702], [-3.364, 5.548, -13.725], [-1.113, 3.156, -12.973], [2.071, 2.408, -12.904], [1.318, 5.323, -12.806], [-7.334, 7.437, -12.731], [-1.53, 5.891, -12.766], [-0.104, 0.311, -12.787], [-10.408, 8.321, -12.654], [-3.825, 3.827, -12.614], [-6.762, 4.51, -12.616], [-5.253, 9.721, -12.589], [-8.188, 10.359, -12.485], [-4.375, 6.74, -12.321], [0.547, 3.62, -11.318], [-2.172, 2.276, -10.924], [-6.452, 6.105, -10.802], [-6.495, 11.151, -10.828], [-2.25, 7.237, -10.809], [-10.864, 9.942, -10.758], [-0.018, 6.628, -9.314], [-8.724, 10.789, -9.315], [-8.672, 6.508, -9.258], [-4.328, 6.564, -9.226], [-0.051, 2.094, -9.139], [-8.683, 8.667, -7.695], [-4.337, 4.363, -7.68], [-4.383, 8.735, -7.684], [-0.012, -0.172, -7.661], [-0.008, 4.405, -7.708], [-10.896, 8.716, -6.152], [-6.537, 4.358, -6.152], [-6.537, 8.716, -6.152], [2.179, 4.358, -6.152], [-2.179, 4.358, -6.152], [-6.537, 10.896, -4.608], [-2.179, 6.537, -4.608], [-6.537, 6.537, -4.608], [-10.896, 10.896, -4.608], [-2.179, 2.179, -4.608], [-8.716, 6.537, -3.064], [0.0, 6.537, -3.064], [-4.358, 6.537, -3.064], [-8.716, 10.896, -3.064], [0.0, 2.179, -3.064], [-8.716, 8.716, -1.532], [-4.358, 4.358, -1.532], [-4.358, 8.716, -1.532], [0.0, 0.0, -1.532], [0.0, 4.358, -1.532], [-10.896, 8.716, 0.0], [-6.537, 4.358, 0.0], [-6.537, 8.716, 0.0], [2.179, 4.358, 0.0], [-2.179, 4.358, 0.0], [-6.537, 10.896, 1.544], [-2.179, 6.537, 1.544], [-6.537, 6.537, 1.544], [-10.896, 10.896, 1.544], [-2.179, 2.179, 1.544], [-8.716, 6.537, 3.088], [0.0, 6.537, 3.088], [-4.358, 6.537, 3.088], [-8.716, 10.896, 3.088], [0.0, 2.179, 3.088], [-8.716, 8.716, 4.62], [-4.358, 4.358, 4.62], [-4.358, 8.716, 4.62], [0.0, 0.0, 4.62], [0.0, 4.358, 4.62], [-10.896, 8.716, 6.152], [-6.537, 4.358, 6.152], [-6.537, 8.716, 6.152], [2.179, 4.358, 6.152], [-2.179, 4.358, 6.152], [-6.555, 10.882, 7.716], [-2.175, 6.541, 7.719], [-6.504, 6.547, 7.702], [-10.875, 10.89, 7.693], [-2.202, 2.183, 7.696], [0.0, 2.178, 9.191], [-8.693, 6.523, 9.218], [-8.732, 10.872, 9.298], [-0.0, 6.571, 9.28], [-4.347, 6.602, 9.301], [4.274, 4.4, 10.757], [0.036, 4.323, 10.75], [-8.806, 8.648, 10.813], [-4.318, 4.423, 10.829], [-4.267, 8.805, 10.874], [-6.526, 8.624, 12.293], [-2.11, 4.273, 12.332], [2.151, 4.34, 12.33], [-11.043, 8.464, 12.365], [-2.073, 8.526, 12.514], [-4.214, 9.889, 13.554], [1.61, 2.131, 13.58], [-9.23, 10.022, 13.807], [-6.166, 6.525, 13.847], [-6.909, 10.677, 13.856], [-1.192, 6.257, 13.873], [-2.335, 2.1, 13.93], [-1.756, 4.261, 15.25], [-10.975, 8.793, 15.292], [-2.438, 7.763, 15.409], [-4.453, 5.378, 15.526], [-9.061, 11.767, 15.542], [-5.246, 8.218, 15.536], [1.26, 4.033, 15.465], [-0.515, 1.644, 15.61], [0.338, 6.812, 15.647], [-8.038, 8.802, 15.604], [-9.738, 6.562, 15.812], [-7.307, 6.186, 15.916], [-10.981, 10.806, 15.753], [1.913, 5.685, 16.569], [-3.956, 7.054, 16.668], [-0.396, 3.531, 16.664], [-7.679, 10.601, 16.648], [-6.032, 4.832, 16.806], [-9.417, 10.062, 17.727], [-2.574, 5.75, 17.772], [-1.958, 2.903, 17.851], [0.997, 2.196, 17.828], [0.293, 5.046, 17.937], [-11.432, 7.85, 17.845], [3.125, 4.376, 17.874], [-6.326, 9.438, 17.888], [-3.367, 8.623, 17.985], [-4.83, 3.617, 17.974], [-5.508, 6.511, 18.007], [-8.631, 7.342, 18.069], [-3.164, 4.184, 19.091], [-6.849, 7.768, 19.097], [2.695, 2.652, 19.052], [-0.979, 6.284, 19.112], [-4.655, 9.939, 19.11], [0.464, 0.5, 18.987], [-4.427, 5.401, 20.314], [-8.122, 9.077, 20.26], [1.432, 3.902, 20.299], [-2.243, 7.544, 20.322], [-10.286, 6.854, 20.312], [-0.792, 1.766, 20.227], [-7.354, 6.113, 20.288], [-10.986, 9.742, 20.222], [-1.516, 4.656, 20.278], [-5.216, 8.324, 20.311], [-8.797, 11.959, 20.261], [-3.683, 2.496, 20.292], [-6.094, 4.869, 21.485], [-9.741, 8.511, 21.462], [-0.23, 3.378, 21.457], [-3.922, 7.06, 21.494], [-7.574, 10.7, 21.482], [1.94, 5.575, 21.457], [-4.821, 3.613, 22.673], [-8.477, 7.259, 22.656], [1.025, 2.106, 22.655], [-2.638, 5.778, 22.656], [-6.323, 9.437, 22.683], [3.196, 4.315, 22.683], [-5.567, 6.52, 22.678], [-9.184, 10.133, 22.688], [0.278, 5.05, 22.623], [-3.414, 8.728, 22.643], [-11.348, 7.951, 22.703], [-1.867, 2.849, 22.654], [-3.147, 4.12, 23.833], [-6.845, 7.785, 23.858], [2.642, 2.67, 23.871], [-0.991, 6.313, 23.839], [-4.69, 9.996, 23.85], [0.487, 0.475, 23.89], [-4.427, 5.389, 25.019], [-8.096, 9.023, 25.122], [1.388, 3.929, 25.033], [-2.296, 7.584, 24.988], [-10.288, 6.872, 25.115], [-0.76, 1.736, 25.052], [-7.392, 6.137, 25.02], [-10.979, 9.771, 25.122], [-1.505, 4.658, 25.019], [-5.219, 8.353, 25.045], [-8.811, 11.926, 25.106], [-3.65, 2.434, 24.965], [-6.1, 4.865, 26.169], [-9.732, 8.51, 26.322], [-0.24, 3.396, 26.22], [-3.951, 7.067, 26.191], [-7.559, 10.666, 26.323], [1.962, 5.549, 26.23]]}}], "notes_on_the_results": {"notes": ["in all of its cells the two crystals have mixed, so the interface isn't abrupt: the barrier there is that of the mixed layer found, and not of the contact's own crystal and face, and the interface energy includes the heat of that reaction, as far as this thin cell and short search let it go", "the search could add or remove atoms at the chemical potentials given, as if from a reservoir, and the interface energy includes what that gained; had the two crystals been their only source, with pure elements left over or the alloy's proportions shifted, the same cells would give 0.58 J/m², or less if those elements reacted in turn", "along (001) this ordered alloy is a stack of pure planes, and the search tried only three of each face's four endings, so which parent compound's layer meets the contact, and a surplus of up to a plane, may come from that limit or from only a slight preference"]}, "run_times": ["structure search with the learned potential PET-MAD, 3 runs (109 to 208 atoms): 876 to 1,560 s each on 16 vCPUs (AMD EPYC).", "r²SCAN relaxation in our DFT code, 2 runs (109 to 190 atoms): 95 to 1,189 s each on 16 vCPUs (AMD EPYC).", "r²SCAN single point in our DFT code (109 atoms): 437 s on 16 vCPUs (AMD EPYC).", "r²SCAN single point in our DFT code, 2 runs (190 to 208 atoms): 210 to 216 s each on 60 vCPUs (AMD EPYC, Intel Xeon).", "r²SCAN relaxation in our DFT code (208 atoms): 151 s on 60 vCPUs (AMD EPYC)."]}